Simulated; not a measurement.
{"formula": "CuAlO2", "space_group": "P6_3/mmc", "property": "Bader charges", "method": {"name": "r²SCAN, with Bader's analysis of the density", "program": "our DFT code", "known_error": "In our tests on over 100 crystals, our DFT code's and VASP's mean charges of an element differed by 0.01 e in the median, and by about 0.3 e at most, in perchlorates, where our DFT code's match a calculation with all the electrons."}, "notes": ["A Bader charge is not an oxidation state: in a salt it's usually smaller, and in an alloy it also counts how the atoms share the space.", "Our own script averages the atoms' charges, and gives any maximum of the density on a bond between two like atoms of a non-metal or metalloid to those atoms.", "The remaining notes are on the crystal's structure and ground state.", "r²SCAN puts Cu's and Ag's filled d levels too high, so such a compound's gap is typically 0.8 to 1.5 eV too narrow, and can close."], "structure": {"cell": {"a": 2.845, "c": 11.295}, "sites": [["Cu", "2c", "1/3", "2/3", 0.25], ["Al", "2a", 0, 0, 0], ["O", "4f", "1/3", "2/3", 0.0853]], "relaxed_in": "r²SCAN", "starting_structure": "a measured one from the Crystallography Open Database"}, "values": {"mean_charges_e": {"Cu": 0.57, "Al": 2.59, "O": -1.58}, "mean_basin_volumes_Å3": {"Cu": 13.1, "Al": 3.1, "O": 11.7}}, "ground_state": {"method": "r²SCAN", "program": "our DFT code", "energy_above_hull_meV_per_atom": 0, "magnetic_order": "none"}, "run_times": {"this_property": ["Our DFT code, r²SCAN single point with Bader charges (8 atoms, 676 k-points): 10 s on 4 vCPUs (Intel Xeon)."]}}